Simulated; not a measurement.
{"formula": "Mn3Au5", "space_group": "C2/m", "property": "altermagnetism and spin splitting", "method": {"name": "r²SCAN", "program": "dft", "known_error": "Its classing of a given order agreed with a second analysis for all 137 antiferromagnets in our tests, so it is as sure as the calculated order and structure."}, "notes": ["The values leave out spin–orbit coupling.", "The remaining notes are on the crystal's structure and ground state.", "r²SCAN can give a metal moments that are too large, or that the real one lacks, and can choose the wrong order.", "r²SCAN's large moments on Mn made several metals' volumes over 5% too large in our tests."], "caution": "The crystal's structure or ground state is in some doubt; see the notes after the results.", "structure": {"cell": {"a": 8.595, "b": 7.232, "c": 4.335, "beta": 94.04}, "sites": [["Mn", "2a", 0, 0, 0], ["Mn", "4i", 0.2671, 0, 0.4991], ["Au", "2b", 0, 0.5, 0], ["Au", "4e", 0.25, 0.25, 0], ["Au", "4h", 0, 0.221, 0.5]], "relaxed_in": "r²SCAN", "starting_structure": "a calculated one from the Alexandria database"}, "values": {"is_altermagnet": false, "largest_spin_moment_within_a_sphere_μB": 4.28}, "ground_state": {"method": "r²SCAN", "program": "dft", "energy_above_hull_meV_per_atom": 53, "magnetic_order": "antiferromagnetic"}, "notes_on_the_results": {"notes": ["In the calculated order, spins are opposed in all of the Mn1–Mn2 pairs at 3.04 Å and in none at 3.27 Å. An element's sites are numbered as they come in the structure. The real crystal's pattern can be another.", "It isn't an altermagnet, since a translation takes one spin's atoms to the other's, which makes the two spins' bands the same at every k-point. None of the orders that were searched is one.", "The remaining notes are on the crystal's structure and ground state.", "The crystal's relaxation began in space group Cmmm with 8 atoms in the primitive cell, and didn't keep that symmetry.", "Another structure of this formula, one from Alexandria in space group P4/mmm, lies 51 meV per atom below the crystal."]}}